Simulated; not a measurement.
{"formula": "CsFeScTe3", "space_group": "P2_1/m", "property": "effective masses", "method": {"name": "r²SCAN+rVV10 without spin–orbit coupling or phonons, as the bare bands' conductivity masses, averaged over each edge's carriers at 300 K", "program": "The DFT code and BoltzTraP2 26.3.1"}, "notes": ["A carrier's mass is the harmonic mean over directions.", "The distance to the next band is the least at one k-point, among the states within 0.1 eV of the edge.", "The moments are held in their order, which a real crystal may have lost at 300 K. Another order, even of nearly the same energy, can halve or double a heavy mass.", "Values are capped at 50 mₑ. A heavier mass is only rough, and the interpolation's noise can make it far too light.", "The remaining notes are on the crystal's structure and ground state.", "r²SCAN's large moments can open a gap in a chalcogenide or pnictide of Fe, Co or Ni that is really a metal, as FeSe is, though a real gap may also be over twice as wide.", "r²SCAN+rVV10 can choose the wrong magnetic order, or give one to a crystal that really has none.", "r²SCAN puts the magnetic metals Cr, Fe and Co too low in energy beside many of their compounds, so this crystal's energy above the hull may be too high."], "caution": "Some of these results are doubtful; see the notes after them.", "structure": {"cell": {"a": 10.201, "b": 4.189, "c": 10.547, "beta": 113.76}, "sites": [["Cs", "2e", 0.2124, 0.25, 0.2385], ["Fe", "2e", 0.0658, 0.25, 0.5817], ["Sc", "2e", 0.6643, 0.25, 0.1404], ["Te", "2e", 0.1276, 0.25, 0.8494], ["Te", "2e", 0.5267, 0.25, 0.8432], ["Te", "2e", 0.7839, 0.25, 0.4536]], "relaxed_in": "r²SCAN+rVV10", "starting_structure": "a calculated one from the Open Quantum Materials Database"}, "values": {"electron_mass_mₑ": 5.1, "electron_masses_by_direction_mₑ": {"along b": 2.0, "at 7° from [101]": 14, "at 4° from [10−1]": "over 50"}, "electron_density_of_states_mass_mₑ": 5.7, "effective_density_of_conduction_states_at_300_K_per_cm3": 3.4e+20, "distance_to_the_next_conduction_band_of_its_spin_eV": 0.0, "hole_mass_mₑ": 0.59, "hole_masses_by_direction_mₑ": {"along b": 0.22, "at 8° from [101]": 2.6, "at 6° from [10−1]": 13}, "hole_density_of_states_mass_mₑ": 1.2, "effective_density_of_valence_states_at_300_K_per_cm3": 3.1e+19, "distance_to_the_next_valence_band_of_its_spin_eV": 0.22}, "ground_state": {"method": "r²SCAN+rVV10", "program": "dft", "energy_above_hull_meV_per_atom": 24, "magnetic_order": "antiferromagnetic", "kind_of_order_is_decided_in_this_method": false}, "notes_on_the_results": {"notes": ["Electrons: 2.00 mₑ along b, 13.7 at 7° from [101] and 82 at 4° from [10−1], with a harmonic mean of 5.12. Their density-of-states mass, with all bands and valleys, is 5.68 mₑ. At the edge's own wavevector, the next band of its spin lies 0.20 eV higher. Among the states within 0.1 eV of the edge, that vertical distance falls to zero.", "The gap of these bands, 0.13 eV, is well under HSE06's, 1.01, but HSE06 can overstate the gaps of such compounds, so either may be the nearer.", "The real crystal may be a metal, without these band edges.", "The magnetic cell is twice as large as the crystal's primitive cell. That folds the bands, so the next band can be the same one, brought from another wavevector.", "The remaining notes are on the crystal's structure and ground state.", "The ground state's band edges weren't searched for again with spin–orbit coupling, so its gap with that may be too wide."], "on_the_method": {"known_error": "We have no test on magnets or on bands as narrow as its electrons', whose masses depend strongly on the functional, and whose real carriers often hop as small polarons."}}, "run_times": {"this_property": ["r²SCAN+rVV10 single point with band energies, 6 runs (24 atoms, 120 k-points, spin-polarised): from 72 s (bands at 27 k-points) to 4.6 min (bands at 320 k-points) on 16 vCPUs, summing to 19 min.", "BoltzTraP2, band interpolation and Boltzmann transport (24 atoms, 12 bands, 671 irreducible k-points): 11 s on 4 vCPUs (AMD EPYC).", "Together these used 5.0 vCPU-hours."]}}